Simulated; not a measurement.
{"formula": "Ba4TiSb4", "space_group": "P4_2/nmc", "property": "orbital make-up of the electronic states", "method": {"name": "r²SCAN+rVV10, with Löwdin's projections of the states", "program": "our DFT code", "known_error": "In our tests on 61 crystals, our DFT code and VASP agreed within 0.05 eV on a centre and 1 point on a share nine times in ten, but another choice of orbitals often changes a share by 10 to 60% of itself, and typically moves a centre by 0.1 eV, or by 0.3 for an early metal's d and 0.7 for a metal's p."}, "notes": ["Our DFT code projects the states on free atoms' orbitals, made orthogonal by Löwdin's method, and our own script averages over energy, so counts and shares are approximate.", "A shell's centre is the mean energy of the middle 80% of its filled states, over all its element's atoms, and its marks are the means around their 10% and 90% points. Its count includes its share of the bonds, so a formally empty shell has one too.", "Energies are from the valence-band top, and states are counted down to −17 eV. A shell may have gaps between its marks, so its centre is a mean and needn't be a level. Weight in a distant band can pull a mark far out, and the centre too.", "The shares of the highest filled and the lowest empty state are means over any states that are degenerate with them. Those within 0.3 eV can differ, since a flatter band nearby can outweigh that state.", "The rest of the states lies in shells that aren't named, such as most elements' outer s, or in no orbital, as between the atoms. Most metals' empty p shells aren't projected on, so their neighbours' counts and shares take in part of that weight.", "The empty d shell of Ba is projected on for the shares, and not for the counts.", "The d shell of Ba is wide enough to take in part of the neighbours' states, so its weight in the filled states can be too high.", "These states are calculated without spin–orbit coupling, which would split Ba 5p and Sb 5p.", "The remaining notes are on the crystal's structure and ground state.", "Without spin–orbit coupling, a narrow gap in r²SCAN+rVV10 of a compound of Sb, Te, Hg or Tl can be too wide as well as too narrow.", "With spin–orbit coupling a gap in r²SCAN+rVV10 is usually too narrow, so it needn't be nearer the real one than the gap without."], "values": {"filled_shells": {"Ba 5p": {"electrons_per_atom": 6.0, "centre_eV": -13.42, "lower_mark_eV": -13.6, "upper_mark_eV": -13.3}, "Ti 3d": {"electrons_per_atom": 2.8, "centre_eV": -1.35, "lower_mark_eV": -3.5, "upper_mark_eV": -0.8}, "Sb 5s": {"electrons_per_atom": 1.8, "centre_eV": -8.1, "lower_mark_eV": -8.5, "upper_mark_eV": -7.9}, "Sb 5p": {"electrons_per_atom": 4.6, "centre_eV": -1.23, "lower_mark_eV": -2.2, "upper_mark_eV": -0.4}}, "shares_within_0.3_eV_of_the_valence_band_top_percent": {"Sb 5p": 76, "Ba 5d": 18, "Ti 3d": 2, "the rest": 3}, "shares_within_0.3_eV_of_the_conduction_band_bottom_percent": {"Ba 5d": 50, "Ti 3d": 36, "Sb 5p": 8, "Sb 5s": 1, "the rest": 5}, "shares_of_the_highest_filled_state_percent": {"Sb 5p": 86, "Ba 5d": 8, "Ti 3d": 2, "the rest": 4}, "shares_of_the_lowest_empty_state_percent": {"Ba 5d": 63, "Ti 3d": 26, "Sb 5p": 5, "the rest": 7}}, "structure": {"origin_choice": 2, "cell": {"a": 9.975, "c": 7.267}, "sites": [["Ba", "8g", 0.25, 0.0228, 0.5653], ["Ti", "2a", 0.75, 0.25, 0.75], ["Sb", "8g", 0.25, 0.5249, 0.0484]], "relaxed_in": "r²SCAN+rVV10", "starting_structure": "a calculated one from the Alexandria database"}, "ground_state": {"method": "r²SCAN+rVV10", "program": "our DFT code", "energy_above_hull_meV_per_atom": 17, "magnetic_order": "none"}, "notes_on_the_results": {"notes": ["The highest energy at which Ba 5p holds most of the states is −13.26 eV, and the next band begins 4.45 eV above that.", "The remaining notes are on the crystal's structure and ground state.", "Another structure of this formula, one built by analogy with a form of Ba₄TiAs₄, in space group P-43n, lies 17 meV per atom below the crystal."]}, "run_times": {"this_property": ["Our DFT code, r²SCAN+rVV10 single point with density of states, 2 runs (18 atoms, 36 k-points, 288-point k-mesh for the density of states): 50 to 52 s each on 16 vCPUs (AMD EPYC).", "Of these, the runs added for the analysis of the shells (methods run: r²SCAN+rVV10) used 14 vCPU-minutes.", "Of these, the runs added for the analysis of the band edges (methods run: r²SCAN+rVV10) used 13 vCPU-minutes.", "A calculation may also rest on runs that weren't added for it."]}}